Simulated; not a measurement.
{"title": "Selective deposition: MoO₂Cl₂ [dichlorodioxomolybdenum] on a layer of the inhibitor SiMe₂(NMe₂)₂ [bis(dimethylamino)dimethylsilane] on amorphous TiO₂ with 4.1 OH per nm²", "layer": {"each_molecule_binds_by": "SiMe₂(NMe₂)₂ + H* → SiC₄H₁₂N* + C₂H₇N", "molecules_in_the_full_cell": 3, "molecules_per_nm2": 2.0, "note": "The layer is taken as given here, whether or not it would form and last at a process's temperature."}, "notation": "A star marks what is bound to the surface, and an inhibitor's group is written as its formula in square brackets.", "series": [{"series": "Selective deposition: MoO₂Cl₂ [dichlorodioxomolybdenum] on a layer of SiMe₂(NMe₂)₂ [bis(dimethylamino)dimethylsilane] on each surface", "what_changes": "the surface"}, {"series": "Selective deposition: each precursor on a layer of SiMe₂(NMe₂)₂ [bis(dimethylamino)dimethylsilane] on amorphous TiO₂ with 4.1 OH per nm²", "what_changes": "the precursor"}, {"series": "Selective deposition: MoO₂Cl₂ [dichlorodioxomolybdenum] on a layer of each inhibitor on amorphous TiO₂ with 4.1 OH per nm²", "what_changes": "the inhibitor"}], "method": {"slab": "The slab is a free film of fixed area, which a learned potential quenched from the melt and r²SCAN+rVV10 relaxed. Its lower part is held, and its back is bare. r²SCAN+rVV10 chose the places of three split water molecules on top, and found none of the potential's annealed forms lower. Learned potentials proposed the layer's packing. For this record DFT relaxed all but the 47 held atoms of the slab's 168 (Ti₃₆Si₃C₁₂H₃₉N₃O₇₅), in a periodic cell of 13.00 by 13.00 Å at 120° (1.46 nm²) that is 27.5 Å high. Those atoms and that height are the full layer's.", "dft": "Plane-wave PAW DFT, with a cutoff of 540 eV (around which the plane waves fade out), the Γ point alone, Gaussian smearing of 0.01 eV and a dipole correction. Each gas is one molecule in a box, at the same cutoff. Structures were converged on r²SCAN+rVV10's own forces, to 0.05 eV/Å, or at worst 0.1, unless a doubt says otherwise, by our optimiser, in which a learned potential only chooses the next point. Each energy is then a single point with a search for lower electronic states, magnetic ones included. The values in HSE06-D3(BJ), optB88-vdW and rev-vdW-DF2 are such single points on r²SCAN+rVV10's structures, and not those methods' own minima or saddles.", "search": "The structures were proposed by the potential PET-MAD (PET-MAD-S 1.6, learned from r²SCAN without spin), with D3(BJ) added. For binding, the whole precursor was dropped on the layer from up to 32 starts, and the lowest were briefly annealed with the layer. A reaction's own start counts as bound too, unless the potential's way in to it has a hump that would hinder it. A lower start behind such a hump is noted, or listed as a reaction if it binds by over 1.8 eV. Each search's energies count from the lowest, in DFT, of a few forms of the layer alone, among them any lower one that it had itself made. These reactions were searched, unless a note says otherwise: the sort that is fastest on the clean face and up to two others, at the roomiest places that the layer leaves, and the likeliest of a few sorts of attack on the inhibitor. For each, the precursor was lowered into the layer from up to 32 starts, held with its bonds half made, and annealed. The lowest structures were climbed to saddles, or scanned along those bonds. Where the top was low, the precursor was also drawn back out by stages, to look for a higher point on its way in. DFT then converged the best path's top and its products, but didn't follow the path between them. A saddle has a negative curvature in DFT along the reacting bonds, and may have soft unstable motions besides. Where none was reached, the top is a structure that springs held, without the springs' energy, which can lie above or below the true saddle. Where the way in has a top too, the values are for the one whose free energy at 500 K is estimated to be higher, and each rate takes whichever is higher by its own method and temperature. A second learned potential also annealed some of the best structures, and its structure is used where DFT found that clearly lower. A lower pose or path, or another reaction altogether, may exist.", "states": "All of these are r²SCAN+rVV10's, unless a key names another method. An atom's number is its place in the cell, and a bonded neighbour is any atom within about 1.3 times the sum of the covalent radii, which at a saddle can be a mere contact. Energies count from the surface before the step, with any arriving gas far away. A slab's gap and edges are those of the whole thin slab at its k-points, surface states and underside included, so they aren't the material's own. The dipole is the whole cell's, and is positive where its positive end is on top. The room above a site is the mean distance to the inhibitors' nearest heavy atom from points 1.5, 3 and 4.5 Å above it, each counted up to 6 Å. Positions are those of the precursor and the atoms that hold it, with the vacuum along +z.", "rates": "Rates are by transition-state theory, from each named method's energies on r²SCAN+rVV10's structures, with a value for each temperature. The spread is the range of the methods' logarithms. rev-vdW-DF2 and optB88-vdW are close kin, so their agreement shows little. Gases are ideal, with their translation, rigid rotation, symmetry number and spin. Calculated vibrations are r²SCAN+rVV10's harmonic ones, of the whole molecule and of the surface's light atoms that it engages. A small imaginary one counts as real, and any under 50 cm⁻¹ is raised to that. Vibrations from the clean face are r²SCAN+rVV10's harmonic ones for the same sort of state without the inhibitor, so they leave out any entropy that crowding takes. Estimated vibrations come from a rule of ours, which turns a gas's rigid motions into soft vibrations and is fitted to calculated ones, so their prefactors are only typical ones. On 919 calculated states, most of them outside that fit, it misses the free energy's thermal part by 12% on average (about 13-fold in a rate at 280 °C), and by far more with bulky ligands, so it's shifted to match a like calculated state where there is one. Every site is taken to cover 0.2 nm², to match the calculated one, to ignore its neighbours and to trap each molecule that strikes it while it's empty. Desorption follows from that by detailed balance. “At once” marks a constant over kT/h, about 10¹³ s⁻¹, where this theory fails and no spread is given. A reaction's rate is how fast an unreacted site is converted for good, if that were its only reaction. A product can fall back until its by-product leaves, or until a further step uses it up, which is assumed to take a second. Only the time that a site spends unreacted is counted, so a rate can exceed that step's. The rate includes the wait for a molecule, so it can't exceed the collisions, and methods that all reach that limit may still differ on the barrier. Tunnelling, other conformers and a weakly bound molecule's free gliding are left out, so the spread isn't the whole error. These are single steps on an ideal face, and not rates of growth."}, "known_errors": ["This method's transition states missed our check against measurements: r²SCAN+rVV10 put 18 of 19, mostly of small molecules on silicon and metals, lower against the gas than experiments do, and was off by 0.38 eV on average (76% of their mean size, or 3.7 decades in a rate at 250 °C), and rev-vdW-DF2 by 0.30 eV (59%). A second check judged r²SCAN+rVV10's mean errors by pass marks that we fixed beforehand. Its measurements are mostly of small molecules, and its desorptions mostly of weakly bound ones, near 200 K. The 55 free-energy barriers to desorption from metals were 22% off, mostly too high, which passes, but is no better than guessing one value for all (rev-vdW-DF2 was 30% off, mostly too low, and misses). Without Au and Ag r²SCAN+rVV10's error is 32%, which would miss. The 31 on bare oxides and graphite were 18% off, which passes (rev-vdW-DF2 was 29% off, and misses). The 20 prefactors of desorption were 1.5 decades off, mostly too high, which only just passes, but is no better than guessing one value for all. The 16 free-energy barriers to a first reaction on metals were 26% off, mostly too low, which misses (rev-vdW-DF2 was 26% off, mostly too low, and misses). The 14 free-energy barriers to a layer's decomposition on metals were 51% off, mostly too high, which misses, and is no better than guessing one value for all (rev-vdW-DF2 was 50% off, and misses). The worst was four times too high, in a perfect layer that left its fragments no free site, and 3 more layers gave no value. The 10 chances that a precursor reacts at a collision were 4.2 decades off, too high in 8, which misses, and is no better than guessing one value for all (rev-vdW-DF2 was 4.0 decades off, too high in 8, and misses). About half of those references are our estimates from the dose that saturates a face, whereas the calculation is for its best site. The 12 chances that H₂ or CH₄ reacts at a collision with a metal were 1.6 decades off, too high in 12, which passes (rev-vdW-DF2 was 1.0 decades off, too high in 10, and passes). The 43 full layers' densities were 27% off, which misses. On metals the outcome was right for 42 of 43 molecules that react on heating, and 18 of 27 that leave whole, which misses. Another 5 of its slowest cases hadn't ended. No rate was checked for a precursor of Mo, Ru or Hf, on a native oxide, or for any precursor on a layer.", "The layer is one packing in a small periodic cell, on an ideal slab, and a missing molecule repeats in every cell. A real layer has a range of gaps, and boundaries and dirt, and can spread aside to make room. A co-reactant can also change it, as by hydrolysing a silane's remaining ligands. So these numbers don't say whether a real film grows. No barrier in a layer has been checked against a measurement.", "Forty cases on layers were searched again, from another seed and with twice the effort. In r²SCAN+rVV10, 76 bound states moved by 0.06 eV on average (5% of the binding), and three were lower by 0.2 to 0.9 eV. 126 reactions' tops moved by 0.15 eV (13% of their mean distance from the gas's level): 12 were lower by 0.2 to 1.3 eV, and 14 higher by 0.2 to 1.0. So the fastest rate at 250 °C moved over a hundredfold on 17 of 75 faces. Both searches share their potentials and their rules for sites, and can miss the same path.", "Outside the rates, energies are electronic ones, extrapolated to no smearing, with no zero-point, thermal or entropy terms and no spin–orbit coupling. They hold for this slab and coverage, and the slab's size wasn't varied for this case.", "These are calculated steps on ideal slabs, and no forecast of whether or where a film grows, even where the methods agree. A rule that we built on such steps called 22 of 50 published cases of selective deposition rightly (44%), where always saying “no selectivity” gets 25."], "on_the_full_layer": {"the_layer_alone": {"room_above_the_roomiest_site_Å": 3.5, "gap_eV": {"r²SCAN+rVV10": 1.44, "HSE06-D3(BJ)": 2.54}, "band_edges_from_the_vacuum_eV": {"r²SCAN+rVV10": {"highest_filled": -4.88, "lowest_empty": -3.44}, "HSE06-D3(BJ)": {"highest_filled": -5.54, "lowest_empty": -3.0}}, "dipole_e_Å": 1.22}, "binding": {"value": {"quantity": "adsorption energy of the whole precursor, which is negative where it binds", "eV": {"r²SCAN+rVV10": -1.2, "HSE06-D3(BJ)": -1.27, "optB88-vdW": -1.18, "rev-vdW-DF2": -0.89}, "agreement": "The slab's 4 methods with dispersion agree on the sign, and span 0.38 eV, or 32% of r²SCAN+rVV10's value."}, "held_by": "bonding of its Mo to the face's O and bonding of its O to the face's Ti", "shortest_distances_Å": {"its O to the face's Ti": 2.19, "its Mo to the face's O": 2.19}, "height_of_its_Mo_above_the_undisturbed_layer's_highest_heavy_atom_Å": -2.5, "bader_charge_of_the_bound_molecule_e": -0.11}, "reactions": [{"sort": "exchange of its Cl with the face's O–H", "equation": "O–H* + MoO₂Cl₂ → O–MoO₂Cl* + HCl", "outcome": "DFT converged a saddle, which in the learned potential leads from the whole precursor to the products. On the way in between the inhibitors, the potential found no hump that lay above both its own top of the reaction and a level 1.1 eV under the gas.", "values": [{"quantity": "energy of the saddle, from the layer and the gas apart", "eV": {"r²SCAN+rVV10": 0.02, "HSE06-D3(BJ)": -0.05, "optB88-vdW": 0.03, "rev-vdW-DF2": 0.21}, "agreement": "The slab's 4 methods with dispersion disagree on the sign, and span 0.26 eV."}, {"quantity": "barrier, from the bound precursor to the saddle", "eV": {"r²SCAN+rVV10": 1.22, "HSE06-D3(BJ)": 1.23, "optB88-vdW": 1.21, "rev-vdW-DF2": 1.1}, "agreement": "The slab's 4 methods with dispersion span 0.13 eV, or 11% of r²SCAN+rVV10's value."}, {"quantity": "that top less the same reaction's on the clean face, each from its own reactants apart, in its own cell and at its own best site, which needn't be the same one", "eV": {"r²SCAN+rVV10": 0.89, "HSE06-D3(BJ)": 1.02, "optB88-vdW": 0.81, "rev-vdW-DF2": 0.83}, "agreement": "The slab's 4 methods with dispersion agree on the sign, and span 0.21 eV, or 24% of r²SCAN+rVV10's value."}, {"quantity": "reaction energy with all the products on the surface, from the layer and the gas apart", "eV": {"r²SCAN+rVV10": -0.43, "HSE06-D3(BJ)": -0.58, "optB88-vdW": -0.45, "rev-vdW-DF2": -0.23}, "agreement": "The slab's 4 methods with dispersion agree on the sign, and span 0.35 eV, or 81% of r²SCAN+rVV10's value."}, {"quantity": "reaction energy with its last product in the gas, from the layer and the gas apart", "eV": {"r²SCAN+rVV10": -0.11, "HSE06-D3(BJ)": -0.25, "optB88-vdW": -0.1, "rev-vdW-DF2": 0.05}, "agreement": "The slab's 4 methods with dispersion disagree on the sign, and span 0.30 eV, or 273% of r²SCAN+rVV10's value."}], "states": [{"state": "the reaction's top", "energy_eV": 0.02, "lengths_Å": {"H111–Cl172": 1.43, "Mo169–O110": 1.88, "O110–H111": 1.35, "Mo169–Cl172": 2.9}, "height_of_its_Mo_above_the_undisturbed_layer's_highest_heavy_atom_Å": -1.6, "other_changes_among_the_surface's_own_bonds": "Ti67–O92 formed, and Ti28–O110 parted", "bonded_neighbours_Å": {"O110": "Mo169 1.88, Ti49 2.01", "H111": "Cl172 1.43", "Mo169": "O171 1.67, O170 1.73, O110 1.88, Cl173 2.27, Cl172 2.90", "Cl172": "H111 1.43, Mo169 2.90"}, "bader_charges_e": {"O110": -1.13, "H111": 0.49, "Mo169": 2.59, "Cl172": -0.52}, "gap_eV": {"r²SCAN+rVV10": 0.64, "HSE06-D3(BJ)": 1.6}, "dipole_e_Å": 0.72}, {"state": "the products on the surface", "energy_eV": -0.43, "lengths_Å": {"H111–Cl172": 1.3, "Mo169–O110": 1.79, "O110–H111": 1.94, "Mo169–Cl172": 4.23}, "height_of_its_Mo_above_the_undisturbed_layer's_highest_heavy_atom_Å": -1.9, "other_changes_among_the_surface's_own_bonds": "Ti67–O92 formed, and Ti28–O110 parted", "bonded_neighbours_Å": {"O110": "Mo169 1.79, Ti49 2.03", "H111": "Cl172 1.30", "Mo169": "O171 1.68, O170 1.75, O110 1.79, Cl173 2.25", "Cl172": "H111 1.30"}, "bader_charges_e": {"O110": -1.07, "H111": 0.35, "Mo169": 2.6, "Cl172": -0.36}, "gap_eV": {"r²SCAN+rVV10": 0.88, "HSE06-D3(BJ)": 1.84}, "dipole_e_Å": 0.8}, {"state": "the surface without what leaves", "energy_eV": -0.11, "lengths_Å": {"Mo169–O110": 1.78}, "height_of_its_Mo_above_the_undisturbed_layer's_highest_heavy_atom_Å": -1.9, "other_changes_among_the_surface's_own_bonds": "Ti67–O92 formed, and Ti28–O110 parted", "bonded_neighbours_Å": {"O110": "Mo169 1.78, Ti49 2.01", "Mo169": "O171 1.68, O170 1.75, O110 1.78, Cl173 2.26"}, "bader_charges_e": {"O110": -1.03, "Mo169": 2.6}, "gap_eV": {"r²SCAN+rVV10": 0.99, "HSE06-D3(BJ)": 1.97}, "dipole_e_Å": 0.91}], "positions_Å": {"the reaction's top": "Ti28 9.31 -1.43 15.64; Ti49 9.05 2.15 15.91; O110 9.67 1.51 17.71; H111 10.11 2.29 18.72; Mo169 9.02 0.19 18.88; O170 8.93 -1.10 17.73; O171 7.44 0.59 19.26; Cl172 10.32 2.46 20.13; Cl173 9.84 -0.82 20.74"}}, {"sort": "an attack across the Si–O bond that anchors the inhibitor", "equation": "O–[C₄H₁₂NSi]* + MoO₂Cl₂ → O–MoOCl₂(O[C₄H₁₂NSi])*", "outcome": "DFT converged a saddle, which in the learned potential leads from the whole precursor to the products. On the way in between the inhibitors, the potential found no hump that lay above both its own top of the reaction and a level 1.1 eV under the gas.", "values": [{"quantity": "energy of the saddle, from the layer and the gas apart", "eV": {"r²SCAN+rVV10": -0.18, "HSE06-D3(BJ)": -0.34, "optB88-vdW": -0.24, "rev-vdW-DF2": -0.01}, "agreement": "The slab's 4 methods with dispersion agree on the sign, and span 0.33 eV, or 183% of r²SCAN+rVV10's value."}, {"quantity": "barrier, from the bound precursor to the saddle", "eV": {"r²SCAN+rVV10": 1.01, "HSE06-D3(BJ)": 0.94, "optB88-vdW": 0.94, "rev-vdW-DF2": 0.89}, "agreement": "The slab's 4 methods with dispersion span 0.12 eV, or 12% of r²SCAN+rVV10's value."}, {"quantity": "reaction energy with all the products on the surface, from the layer and the gas apart", "eV": {"r²SCAN+rVV10": -1.08, "HSE06-D3(BJ)": -1.19, "optB88-vdW": -1.11, "rev-vdW-DF2": -0.85}, "agreement": "The slab's 4 methods with dispersion agree on the sign, and span 0.34 eV, or 31% of r²SCAN+rVV10's value."}], "states": [{"state": "the reaction's top", "energy_eV": -0.18, "lengths_Å": {"Si133–O170": 1.79, "Mo169–O113": 1.98, "Si133–O113": 1.96}, "height_of_its_Mo_above_the_undisturbed_layer's_highest_heavy_atom_Å": -2.3, "bonded_neighbours_Å": {"O113": "Ti100 1.93, Si133 1.96, Mo169 1.98", "Si133": "O170 1.79, O113 1.96, C134 1.86, C138 1.90, N143 1.86", "Mo169": "O171 1.67, O170 1.82, O113 1.98, Cl172 2.28, Cl173 2.31", "O170": "Si133 1.79, Mo169 1.82"}, "bader_charges_e": {"O113": -1.27, "Si133": 3.08, "Mo169": 2.58, "O170": -1.17}, "gap_eV": {"r²SCAN+rVV10": 0.19, "HSE06-D3(BJ)": 1.14}, "dipole_e_Å": 0.87}, {"state": "the products on the surface", "energy_eV": -1.08, "lengths_Å": {"Si133–O170": 1.65, "Mo169–O113": 1.8, "Si133–O113": 3.09}, "height_of_its_Mo_above_the_undisturbed_layer's_highest_heavy_atom_Å": -2.2, "bonded_neighbours_Å": {"O113": "Mo169 1.80, Ti100 1.92", "Si133": "O170 1.65, N143 1.80, C134 1.85, C138 1.86", "Mo169": "O171 1.67, O113 1.80, O170 1.90, Cl172 2.33, Cl173 2.35", "O170": "Si133 1.65, Mo169 1.90"}, "bader_charges_e": {"O113": -1.02, "Si133": 3.09, "Mo169": 2.64, "O170": -1.36}, "gap_eV": {"r²SCAN+rVV10": 0.58, "HSE06-D3(BJ)": 1.53}, "dipole_e_Å": 0.79}]}], "not_searched": ["The clean face's reaction O–H* + MoO₂Cl₂ → O–MoOCl₂(OH)* wasn't searched here.", "The clean face's reaction MoO₂Cl₂ → MoO₂Cl* + Cl* wasn't searched here."], "rates": {"celsius": [250, 400, 550], "gas_pressure_Pa": 10, "log10_collisions_with_a_site_per_second": [4.2, 4.2, 4.1], "the_whole_molecule": {"vibrations": "estimated", "entropy_of_adsorption_J_per_mol_K_at_400_C_and_1_bar": -177, "desorption": {"log10_prefactor_per_second_at_400_C": 17.2, "arrhenius_activation_energy_eV_at_400_C": {"r²SCAN+rVV10": 1.19, "rev-vdW-DF2": 0.89, "optB88-vdW": 1.17, "HSE06-D3(BJ)": 1.27}, "log10_rate_constant_per_second": {"r²SCAN+rVV10": [5.6, 8.2, 9.8], "rev-vdW-DF2": [8.6, 10.5, 11.7], "optB88-vdW": [5.8, 8.4, 10.0], "HSE06-D3(BJ)": [4.9, 7.7, 9.4], "spread": [3.7, 2.8, 2.3]}}, "log10_share_of_sites_taken_if_it_did_not_react": {"r²SCAN+rVV10": [-1.4, -4.1, -5.7], "rev-vdW-DF2": [-4.3, -6.3, -7.6], "optB88-vdW": [-1.6, -4.2, -5.9], "HSE06-D3(BJ)": [-0.8, -3.5, -5.3], "spread": [3.5, 2.8, 2.3]}}, "reactions": [{"equation": "O–H* + MoO₂Cl₂ → O–MoO₂Cl* + HCl", "vibrations": "calculated and from the clean face and estimated", "over_its_transition_state_from_the_bound_molecule": {"log10_prefactor_per_second_at_400_C": 13.2, "arrhenius_activation_energy_eV_at_400_C": {"r²SCAN+rVV10": 1.23, "rev-vdW-DF2": 1.11, "optB88-vdW": 1.21, "HSE06-D3(BJ)": 1.23}, "log10_rate_constant_per_second": {"r²SCAN+rVV10": [1.4, 4.0, 5.7], "rev-vdW-DF2": [2.6, 4.9, 6.4], "optB88-vdW": [1.6, 4.2, 5.8], "HSE06-D3(BJ)": [1.4, 4.0, 5.7], "spread": [1.2, 0.9, 0.7]}}, "log10_reverse_rate_constant_per_second": {"r²SCAN+rVV10": [9.4, 10.2, 10.7], "rev-vdW-DF2": [9.4, 10.2, 10.7], "optB88-vdW": [9.0, 9.9, 10.5], "HSE06-D3(BJ)": [8.6, 9.5, 10.2], "spread": [0.8, 0.7, 0.5]}, "desorption_of_its_by_product": {"log10_rate_constant_per_second": {"r²SCAN+rVV10": [13.0, "at once", "at once"], "rev-vdW-DF2": ["at once", "at once", "at once"], "optB88-vdW": [12.6, 13.1, "at once"], "HSE06-D3(BJ)": [12.8, "at once", "at once"]}}, "log10_chance_that_a_colliding_molecule_reacts_before_it_leaves": {"r²SCAN+rVV10": [-4.2, -4.2, -4.1], "rev-vdW-DF2": [-6.0, -5.6, -5.3], "optB88-vdW": [-4.3, -4.2, -4.2], "HSE06-D3(BJ)": [-3.5, -3.7, -3.7], "spread": [2.5, 1.9, 1.6]}, "log10_rate_per_site_per_second_if_it_were_the_only_reaction": {"r²SCAN+rVV10": [0.0, 0.0, 0.0], "rev-vdW-DF2": [-1.8, -1.4, -1.1], "optB88-vdW": [-0.1, -0.1, 0.0], "HSE06-D3(BJ)": [0.6, 0.5, 0.4], "spread": [2.4, 1.9, 1.5]}}, {"equation": "O–[C₄H₁₂NSi]* + MoO₂Cl₂ → O–MoOCl₂(O[C₄H₁₂NSi])*, where the inhibitor's group is in square brackets", "note": "By r²SCAN+rVV10 at 250 °C its product mostly falls back, so its rate rests on the assumed further step, and would be higher if that is quicker.", "vibrations": "calculated and estimated", "over_its_transition_state_from_the_bound_molecule": {"log10_prefactor_per_second_at_400_C": 12.2, "log10_rate_constant_per_second": {"r²SCAN+rVV10": [1.2, 3.7, 5.2], "rev-vdW-DF2": [2.5, 4.6, 6.0], "optB88-vdW": [1.9, 4.2, 5.7], "HSE06-D3(BJ)": [2.0, 4.3, 5.7], "spread": [1.3, 0.9, 0.8]}}, "log10_rate_per_site_per_second_if_it_were_the_only_reaction": {"r²SCAN+rVV10": [-4.2, -6.5, -7.9], "rev-vdW-DF2": [-6.4, -8.2, -9.3], "optB88-vdW": [-4.0, -6.3, -7.7], "HSE06-D3(BJ)": [-3.3, -5.7, -7.2], "spread": [3.1, 2.5, 2.1]}}]}}, "on_the_layer_with_one_molecule_missing": {"doubts": ["Some of these results are doubtful; see the notes after them."], "the_layer_alone": {"room_above_the_roomiest_site_Å": 5.4, "gap_eV": {"r²SCAN+rVV10": 1.35, "HSE06-D3(BJ)": 2.41}, "band_edges_from_the_vacuum_eV": {"r²SCAN+rVV10": {"highest_filled": -5.18, "lowest_empty": -3.83}, "HSE06-D3(BJ)": {"highest_filled": -5.81, "lowest_empty": -3.39}}, "dipole_e_Å": 0.92}, "binding": {"value": {"quantity": "adsorption energy of the whole precursor, which is negative where it binds", "eV": {"r²SCAN+rVV10": -1.07, "HSE06-D3(BJ)": -1.2, "optB88-vdW": -1.04, "rev-vdW-DF2": -0.83}, "agreement": "The slab's 4 methods with dispersion agree on the sign, and span 0.37 eV, or 35% of r²SCAN+rVV10's value."}, "held_by": "bonding of its Mo to the face's O, bonding of its Cl to the face's Ti and hydrogen bonding of its O to the face's H", "shortest_distances_Å": {"its O to the face's H": 1.89, "its Cl to the face's Ti": 2.57, "its Mo to the face's O": 2.02}, "height_of_its_Mo_above_the_undisturbed_layer's_highest_heavy_atom_Å": -0.9, "bader_charge_of_the_bound_molecule_e": -0.12}, "reactions": [{"sort": "exchange of its Cl with the face's O–H", "equation": "O–H* + MoO₂Cl₂ → O–MoO₂Cl* + HCl", "outcome": "DFT converged a saddle, which in the learned potential leads from the whole precursor to the products. On the way in between the inhibitors, the potential found no hump that lay above both its own top of the reaction and a level 1.1 eV under the gas.", "values": [{"quantity": "energy of the saddle, from the layer and the gas apart", "eV": {"r²SCAN+rVV10": -0.2, "HSE06-D3(BJ)": -0.33, "optB88-vdW": -0.23, "rev-vdW-DF2": -0.06}, "agreement": "The slab's 4 methods with dispersion agree on the sign, and span 0.27 eV, or 135% of r²SCAN+rVV10's value."}, {"quantity": "barrier, from the bound precursor to the saddle", "eV": {"r²SCAN+rVV10": 0.86, "HSE06-D3(BJ)": 0.87, "optB88-vdW": 0.81, "rev-vdW-DF2": 0.77}, "agreement": "The slab's 4 methods with dispersion span 0.10 eV, or 12% of r²SCAN+rVV10's value."}, {"quantity": "that top less the same reaction's on the clean face, each from its own reactants apart, in its own cell and at its own best site, which needn't be the same one", "eV": {"r²SCAN+rVV10": 0.67, "HSE06-D3(BJ)": 0.73, "optB88-vdW": 0.55, "rev-vdW-DF2": 0.56}, "agreement": "The slab's 4 methods with dispersion agree on the sign, and span 0.18 eV, or 27% of r²SCAN+rVV10's value."}, {"quantity": "reaction energy with all the products on the surface, from the layer and the gas apart", "eV": {"r²SCAN+rVV10": -0.78, "HSE06-D3(BJ)": -0.99, "optB88-vdW": -0.82, "rev-vdW-DF2": -0.62}, "agreement": "The slab's 4 methods with dispersion agree on the sign, and span 0.37 eV, or 47% of r²SCAN+rVV10's value."}, {"quantity": "reaction energy with its last product in the gas, from the layer and the gas apart", "eV": {"r²SCAN+rVV10": -0.37, "HSE06-D3(BJ)": -0.57, "optB88-vdW": -0.42, "rev-vdW-DF2": -0.26}, "agreement": "The slab's 4 methods with dispersion agree on the sign, and span 0.31 eV, or 84% of r²SCAN+rVV10's value."}], "states": [{"state": "the reaction's top", "energy_eV": -0.2, "lengths_Å": {"H110–Cl156": 1.55, "Mo152–O109": 1.97, "O109–H110": 1.2, "Mo152–Cl156": 2.91}, "height_of_its_Mo_above_the_undisturbed_layer's_highest_heavy_atom_Å": -0.5, "bonded_neighbours_Å": {"O109": "H110 1.20, Ti67 1.91, Mo152 1.97", "H110": "O109 1.20, Cl156 1.55", "Mo152": "O154 1.67, O153 1.68, O109 1.97, Cl155 2.26, Cl156 2.91", "Cl156": "H110 1.55, Mo152 2.91"}, "bader_charges_e": {"O109": -1.19, "H110": 0.54, "Mo152": 2.56, "Cl156": -0.62}, "gap_eV": {"r²SCAN+rVV10": 1.26, "HSE06-D3(BJ)": 2.32}, "dipole_e_Å": 0.28}, {"state": "the products on the surface", "energy_eV": -0.78, "lengths_Å": {"H110–Cl156": 1.32, "Mo152–O109": 1.86, "O109–H110": 3.72, "Mo152–Cl156": 4.37}, "height_of_its_Mo_above_the_undisturbed_layer's_highest_heavy_atom_Å": -1.1, "bonded_neighbours_Å": {"O109": "Ti67 1.83, Mo152 1.86", "H110": "Cl156 1.32", "Mo152": "O153 1.68, O154 1.71, O109 1.86, O92 2.49, Cl155 2.30", "Cl156": "H110 1.32"}, "bader_charges_e": {"O109": -1.1, "H110": 0.4, "Mo152": 2.62, "Cl156": -0.43}, "gap_eV": {"r²SCAN+rVV10": 1.22, "HSE06-D3(BJ)": 2.27}, "dipole_e_Å": 0.27}, {"state": "the surface without what leaves", "energy_eV": -0.37, "lengths_Å": {"Mo152–O109": 1.86}, "height_of_its_Mo_above_the_undisturbed_layer's_highest_heavy_atom_Å": -0.9, "bonded_neighbours_Å": {"O109": "Ti67 1.83, Mo152 1.86", "Mo152": "O153 1.68, O154 1.68, O109 1.86, Cl155 2.29"}, "bader_charges_e": {"O109": -1.11, "Mo152": 2.59}, "gap_eV": {"r²SCAN+rVV10": 1.26, "HSE06-D3(BJ)": 2.31}, "dipole_e_Å": 0.48}], "positions_Å": {"the reaction's top": "Ti67 5.06 7.57 16.12; O109 5.14 6.71 17.83; H110 4.30 6.51 18.67; Mo152 6.50 5.73 18.85; O153 7.81 5.86 17.80; O154 6.98 6.59 20.20; Cl155 6.40 3.53 19.34; Cl156 3.82 5.85 19.99"}}, {"sort": "an attack across the Si–O bond that anchors the inhibitor", "equation": "O–[C₄H₁₂NSi]* + MoO₂Cl₂ → O–MoOCl₂(O[C₄H₁₂NSi])*", "outcome": "DFT converged a saddle, which in the learned potential leads from the whole precursor to the products. On the way in between the inhibitors, the potential found no hump that lay above both its own top of the reaction and a level 1.1 eV under the gas.", "values": [{"quantity": "energy of the saddle, from the layer and the gas apart", "eV": {"r²SCAN+rVV10": -0.2, "HSE06-D3(BJ)": -0.3, "optB88-vdW": -0.22, "rev-vdW-DF2": 0.01}, "agreement": "The slab's 4 methods with dispersion lie on both sides of zero, and span 0.31 eV, or 155% of r²SCAN+rVV10's value."}, {"quantity": "barrier, from the bound precursor to the saddle", "eV": {"r²SCAN+rVV10": 0.87, "HSE06-D3(BJ)": 0.9, "optB88-vdW": 0.82, "rev-vdW-DF2": 0.84}, "agreement": "The slab's 4 methods with dispersion span 0.08 eV, or 9% of r²SCAN+rVV10's value."}, {"quantity": "reaction energy with all the products on the surface, from the layer and the gas apart", "eV": {"r²SCAN+rVV10": -1.26, "HSE06-D3(BJ)": -1.29, "optB88-vdW": -1.22, "rev-vdW-DF2": -0.95}, "agreement": "The slab's 4 methods with dispersion agree on the sign, and span 0.34 eV, or 27% of r²SCAN+rVV10's value."}], "notes": ["HSE06-D3(BJ)'s values are less sure, since the program warned of the products on the surface (dispersion reference change)."], "states": [{"state": "the reaction's top", "energy_eV": -0.2, "lengths_Å": {"Si134–O153": 1.8, "Mo152–O114": 2.03, "Si134–O114": 2.01}, "height_of_its_Mo_above_the_undisturbed_layer's_highest_heavy_atom_Å": -1.4, "bonded_neighbours_Å": {"O114": "Ti100 1.88, Si134 2.01, Mo152 2.03", "Si134": "O153 1.80, O114 2.01, C135 1.87, C139 1.88, N144 1.87", "Mo152": "O154 1.67, O153 1.82, O114 2.03, Cl156 2.26, Cl155 2.30", "O153": "Si134 1.80, Mo152 1.82"}, "bader_charges_e": {"O114": -1.25, "Si134": 3.07, "Mo152": 2.58, "O153": -1.18}, "gap_eV": {"r²SCAN+rVV10": 1.39, "HSE06-D3(BJ)": 2.33}, "dipole_e_Å": 0.84}, {"state": "the products on the surface", "energy_eV": -1.26, "lengths_Å": {"Si134–O153": 1.66, "Mo152–O114": 1.82, "Si134–O114": 3.16}, "height_of_its_Mo_above_the_undisturbed_layer's_highest_heavy_atom_Å": -1.7, "bonded_neighbours_Å": {"O114": "Mo152 1.82, Ti100 1.91", "Si134": "O153 1.66, N144 1.82, C139 1.85, C135 1.86", "Mo152": "O154 1.67, O114 1.82, O153 1.99, O102 2.49, Cl155 2.33, Cl156 2.36", "O153": "Si134 1.66, Mo152 1.99"}, "bader_charges_e": {"O114": -1.01, "Si134": 3.08, "Mo152": 2.64, "O153": -1.43}, "gap_eV": {"r²SCAN+rVV10": 1.65, "HSE06-D3(BJ)": 2.57}, "dipole_e_Å": 0.81}]}], "not_searched": ["The clean face's reaction O–H* + MoO₂Cl₂ → O–MoOCl₂(OH)* wasn't searched here.", "The clean face's reaction MoO₂Cl₂ → MoO₂Cl* + Cl* wasn't searched here."], "rates": {"celsius": [250, 400, 550], "gas_pressure_Pa": 10, "log10_collisions_with_a_site_per_second": [4.2, 4.2, 4.1], "the_whole_molecule": {"vibrations": "estimated", "entropy_of_adsorption_J_per_mol_K_at_400_C_and_1_bar": -180, "desorption": {"log10_prefactor_per_second_at_400_C": 17.3, "arrhenius_activation_energy_eV_at_400_C": {"r²SCAN+rVV10": 1.05, "rev-vdW-DF2": 0.82, "optB88-vdW": 1.02, "HSE06-D3(BJ)": 1.18}, "log10_rate_constant_per_second": {"r²SCAN+rVV10": [7.2, 9.5, 10.9], "rev-vdW-DF2": [9.5, 11.2, 12.3], "optB88-vdW": [7.5, 9.7, 11.1], "HSE06-D3(BJ)": [5.9, 8.5, 10.1], "spread": [3.6, 2.7, 2.2]}}, "log10_share_of_sites_taken_if_it_did_not_react": {"r²SCAN+rVV10": [-3.0, -5.3, -6.8], "rev-vdW-DF2": [-5.2, -7.1, -8.2], "optB88-vdW": [-3.3, -5.5, -7.0], "HSE06-D3(BJ)": [-1.7, -4.3, -6.0], "spread": [3.5, 2.8, 2.2]}}, "reactions": [{"equation": "O–H* + MoO₂Cl₂ → O–MoO₂Cl* + HCl", "vibrations": "calculated and from the clean face and estimated", "over_its_transition_state_from_the_bound_molecule": {"log10_prefactor_per_second_at_400_C": 13.2, "arrhenius_activation_energy_eV_at_400_C": {"r²SCAN+rVV10": 0.87, "rev-vdW-DF2": 0.78, "optB88-vdW": 0.81, "HSE06-D3(BJ)": 0.87}, "log10_rate_constant_per_second": {"r²SCAN+rVV10": [4.9, 6.7, 7.9], "rev-vdW-DF2": [5.7, 7.4, 8.5], "optB88-vdW": [5.4, 7.1, 8.3], "HSE06-D3(BJ)": [4.8, 6.7, 7.9], "spread": [0.9, 0.7, 0.6]}}, "log10_reverse_rate_constant_per_second": {"r²SCAN+rVV10": [7.8, 8.9, 9.6], "rev-vdW-DF2": [7.9, 9.0, 9.7], "optB88-vdW": [7.7, 8.8, 9.5], "HSE06-D3(BJ)": [7.1, 8.3, 9.1], "spread": [0.8, 0.7, 0.6]}, "desorption_of_its_by_product": {"log10_prefactor_per_second_at_400_C": 15.0, "arrhenius_activation_energy_eV_at_400_C": {"r²SCAN+rVV10": 0.31, "rev-vdW-DF2": 0.26, "optB88-vdW": 0.3, "HSE06-D3(BJ)": 0.31}, "log10_rate_constant_per_second": {"r²SCAN+rVV10": [12.0, 12.7, 13.1], "rev-vdW-DF2": [12.5, 13.1, "at once"], "optB88-vdW": [12.1, 12.7, 13.1], "HSE06-D3(BJ)": [12.0, 12.7, 13.1], "spread": [0.5, 0.4, null]}}, "log10_chance_that_a_colliding_molecule_reacts_before_it_leaves": {"r²SCAN+rVV10": [-2.3, -2.8, -3.0], "rev-vdW-DF2": [-3.7, -3.8, -3.9], "optB88-vdW": [-2.1, -2.6, -2.8], "HSE06-D3(BJ)": [-1.1, -1.8, -2.2], "spread": [2.6, 2.0, 1.7]}, "log10_rate_per_site_per_second_if_it_were_the_only_reaction": {"r²SCAN+rVV10": [1.9, 1.4, 1.1], "rev-vdW-DF2": [0.5, 0.3, 0.2], "optB88-vdW": [2.1, 1.6, 1.3], "HSE06-D3(BJ)": [3.1, 2.4, 1.9], "spread": [2.6, 2.1, 1.7]}}, {"equation": "O–[C₄H₁₂NSi]* + MoO₂Cl₂ → O–MoOCl₂(O[C₄H₁₂NSi])*, where the inhibitor's group is in square brackets", "note": "By r²SCAN+rVV10 at 250 °C its product mostly falls back, so its rate rests on the assumed further step, and would be higher if that is quicker.", "vibrations": "calculated and estimated", "over_its_transition_state_from_the_bound_molecule": {"log10_prefactor_per_second_at_400_C": 12.0, "log10_rate_constant_per_second": {"r²SCAN+rVV10": [2.5, 4.6, 6.0], "rev-vdW-DF2": [2.8, 4.9, 6.2], "optB88-vdW": [3.0, 5.0, 6.3], "HSE06-D3(BJ)": [2.2, 4.4, 5.8], "spread": [0.8, 0.6, 0.5]}}, "log10_rate_per_site_per_second_if_it_were_the_only_reaction": {"r²SCAN+rVV10": [-2.9, -5.5, -7.2], "rev-vdW-DF2": [-5.9, -7.9, -9.1], "optB88-vdW": [-3.3, -5.8, -7.4], "HSE06-D3(BJ)": [-2.7, -5.3, -7.0], "spread": [3.2, 2.6, 2.1]}}]}, "notes_on_the_results": {"doubts": ["D3's coefficients for Mo switch near these structures, by a step of about 0.11 eV for each such atom, so HSE06-D3(BJ)'s values are less sure."]}}, "notes_on_the_results": {"doubts": ["This is one patch of 1.5 nm² of one glass, whose sites differ from each other and from other patches'. It has a hollow about 5 Å deep. In r²SCAN+rVV10 its three water molecules gain 1.35, 1.05 and 0.44 eV in turn, so the last is too weakly bound to stay even in moist air, and the second would probably desorb in a hot, dry reactor."]}, "run_times": ["annealing of the layer with the learned potential PET-MAD and D3(BJ), 2 runs (151 to 168 atoms): 667 to 704 s each on 16 vCPUs (AMD EPYC).", "search for the precursor's poses on the layer with the learned potential PET-MAD and D3(BJ), 2 runs (156 to 173 atoms): 980 to 1,287 s each on 16 vCPUs (AMD EPYC).", "search for the precursor's reaction in the layer with the learned potential PET-MAD and D3(BJ), 4 runs (156 to 173 atoms): 3,379 to 4,399 s each on 16 vCPUs (AMD EPYC).", "r²SCAN+rVV10 relaxation of a molecule in the DFT code, with the learned potential PET-MAD choosing the steps, 2 runs (2 to 5 atoms): 15 to 22 s each on 8 vCPUs (AMD EPYC).", "r²SCAN+rVV10 single point of a molecule in the DFT code, with a search for lower electronic states, 2 runs (2 to 5 atoms): 16 to 33 s each on 8 vCPUs (AMD EPYC).", "r²SCAN+rVV10 relaxation, with the learned potential PET-MAD choosing the steps, 17 runs (151 to 173 atoms): 42 to 517 s each on 16 vCPUs (AMD EPYC, Intel Xeon).", "anneals by molecular dynamics, and relaxations with a learned potential, and not DFT, 8 runs (156 to 173 atoms): 116 to 194 s each on one shared H100.", "r²SCAN+rVV10 single point, with a search for lower electronic states, 16 runs (151 to 173 atoms): 148 to 374 s each on 16 vCPUs (AMD EPYC, Intel Xeon).", "r²SCAN+rVV10 search for a saddle in the DFT code, with the learned potential PET-MAD choosing the steps, 5 runs (156 to 173 atoms): 150 to 580 s each on 16 vCPUs (AMD EPYC).", "rev-vdW-DF2 single point, with a search for lower electronic states, 4 runs (151 to 168 atoms): 77 to 123 s each on 16 vCPUs (AMD EPYC).", "optB88-vdW single point, with a search for lower electronic states, 4 runs (151 to 168 atoms): 78 to 91 s each on 16 vCPUs (AMD EPYC).", "HSE06-D3(BJ) single point, with a search for lower electronic states, 4 runs (151 to 168 atoms): 19 to 30 s each on one H200.", "rev-vdW-DF2 single point of a molecule in the DFT code, with a search for lower electronic states, 2 runs (2 to 5 atoms): 15 to 16 s each on 8 vCPUs (AMD EPYC).", "optB88-vdW single point of a molecule in the DFT code, with a search for lower electronic states, 2 runs (2 to 5 atoms): 11 to 15 s each on 8 vCPUs (AMD EPYC).", "HSE06-D3(BJ) single point of a molecule in the DFT code, with a search for lower electronic states, 2 runs (2 to 5 atoms): 14 to 23 s each on 8 vCPUs (AMD EPYC).", "rev-vdW-DF2 single points on 6 structures in the DFT code, with a search for lower electronic states, 2 runs (156 to 173 atoms): 539 to 571 s each on 16 vCPUs (AMD EPYC).", "optB88-vdW single points on 6 structures in the DFT code, with a search for lower electronic states, 2 runs (156 to 173 atoms): 452 to 584 s each on 16 vCPUs (AMD EPYC).", "HSE06-D3(BJ) single points on 6 structures in the DFT code, with a search for lower electronic states (173 atoms): 126 s on one H100.", "r²SCAN+rVV10 force constants by finite differences in the DFT code, 8 runs (151 to 173 atoms): 224 to 1,155 s each on 16 vCPUs (AMD EPYC).", "r²SCAN+rVV10 force constants by finite differences in the DFT code (5 atoms): 143 s on 8 vCPUs (AMD EPYC).", "HSE06-D3(BJ) single points on 6 structures in the DFT code, with a search for lower electronic states (156 atoms): 151 s on one H200."]}